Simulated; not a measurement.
{"conductor": "RuAl (CsCl type)", "space_group": "Pm-3m (221)", "shape": "a free-standing wire along [110]", "atoms_in_the_bare_cut's_repeat": "Al42Ru42", "nominal_diameter_nm_at_r²SCAN's_lattice": 1.83, "series": ["The wires of RuAl (CsCl type) along [110]"], "about": "The ballistic conductance counts the channels that are open along the current, with the atoms at rest. It's the most that this perfect periodic structure could pass, with ideal contacts, and isn't a resistivity: a real line conducts far less once it's longer than a mean free path, and roughness can scatter its surface's states most.", "method": "Plane-wave PAW DFT in VASP, in r²SCAN, PBEsol and RPBE, at 450 eV, with the datasets Al and Ru_pv, about 11 Å of vacuum and no dipole correction. The structure is r²SCAN's, and in PBEsol and RPBE it's scaled evenly to that method's own bulk volume, without being relaxed again. The self-consistent run, which gives the work function, has a Gaussian smearing of 0.06 eV, and k-points that span 60 Å or more. In its fixed potential we took the bands and their slopes at 15 k-points in r²SCAN. Our own script then continued each level linearly across its cell of that mesh, found the chemical potential at 300 K, and averaged the number of open channels over the electrons' energies. The bulk's values are calculated likewise, along the same direction. The nominal diameter and cross-section are those of a cylinder that holds the conductor's atoms at the bulk's mean volume for an atom. The excess energy is at 0 K, over as much of the bulk crystal as its atoms make. 1 fΩ m² is 10⁻¹⁵ Ω m², and one quantum is 77.5 µS.", "structure_found_by": "Of the round cuts of about this diameter through the crystal, we took the one that breaks the fewest bonds for its girth and keeps near the formula, by a count of bonds and not by DFT. It keeps r²SCAN's bulk lattice along its axis, in the shortest repeat. PBEsol relaxed all its atoms, both as cut and from a shaken start with no symmetry. The shaken one ended no lower, to within 20 meV, so r²SCAN then relaxed the other. Longer repeats and other packings weren't searched, so it needn't be the lowest form, and a real wire might reconstruct or break up. r²SCAN's relaxation has 0.1 eV of smearing, and k-points that span 40 Å or more. With those it also tried a start with parallel moments and one with mixed signs. The cell is 0.278 eV lower with moments, so it was relaxed again with them, and the other methods start from those. Each method's final run also started from larger moments, whose state is taken, with no further relaxation, if it's over 3 meV lower. Another magnetic order may be lower still.", "tests": "Our sums gave free electrons' exact conductance within 1% in one, two and three dimensions, but they can miscount at a node or a small gap, usually upwards, unless the mesh there is very fine. Several metals' bulk conductances are within about 1% of those that a second code, our DFT code, gave by another method, and CoSi's and CuAl2's within 3%. A finer mesh moved most tested bulks' by at most about 1%. In six wires, of Cu, Ru, Mo, NiAl, CoSi and NbAs, a cutoff of 600 eV, 5 Å more vacuum or denser k-points in the self-consistent run moved r²SCAN's conductance by at most 1.3%, its excess energy by 0.2% and its work function by 0.09 eV (2%). Two other settings matter more. ", "lab_check": "The conductance hasn't been checked against measurements. The work functions missed our check, on 24 clean faces of ten elements, in films of 1.5 nm or more, against Derry, Kern and Worth's recommended values (as arXiv:1902.07811 quotes them). On average r²SCAN's were 0.28 eV (5.9%) off, PBEsol's 0.20 eV (4.2%) and RPBE's 0.41 eV (8.7%), mostly too low, where our mark was 5%. Their changes between faces were 38 to 43% off, against a mark of 35%, though about 89% had the right sign.", "doubts": ["Some of these results are doubtful; see the notes after them."], "results": {"r²SCAN": {"ballistic_conductance_along": {"[110]": {"in_quanta_of_2e2_over_h": 16.6, "per_area_of_the_cross_section_per_fOhm_m2": 0.486, "the_bulk's_per_fOhm_m2": 1.36, "over_the_bulk's": 0.357, "percent_in_the_up_spin": 50, "conductivity_over_the_bulk's_if_all_states_had_one_lifetime": 0.15}}, "density_of_states_at_the_chemical_potential_per_eV_and_atom_of_the_conductor": 0.695, "the_bulk's_density_of_states": 0.773, "work_function_eV": 4.34, "excess_energy_eV_per_atom": 0.493, "excess_energy_per_nominal_surface_J_m2": 2.73, "moments_in_the_atoms'_spheres_muB": {"least": -1.57, "most": 1.57, "sum": 0.0}}, "PBEsol": {"lengths_scaled_by": 0.9978, "ballistic_conductance_along": {"[110]": {"in_quanta_of_2e2_over_h": 16.2, "per_area_of_the_cross_section_per_fOhm_m2": 0.476, "the_bulk's_per_fOhm_m2": 1.37, "over_the_bulk's": 0.347, "percent_in_the_up_spin": 50, "conductivity_over_the_bulk's_if_all_states_had_one_lifetime": 0.112}}, "density_of_states_at_the_chemical_potential_per_eV_and_atom_of_the_conductor": 0.916, "the_bulk's_density_of_states": 0.794, "work_function_eV": 4.43, "excess_energy_eV_per_atom": 0.516, "excess_energy_per_nominal_surface_J_m2": 2.87, "moments_in_the_atoms'_spheres_muB": {"least": -0.58, "most": 0.58, "sum": 0.0}}, "RPBE": {"lengths_scaled_by": 1.0125, "ballistic_conductance_along": {"[110]": {"in_quanta_of_2e2_over_h": 16.0, "per_area_of_the_cross_section_per_fOhm_m2": 0.458, "the_bulk's_per_fOhm_m2": 1.33, "over_the_bulk's": 0.345, "percent_in_the_up_spin": 50, "conductivity_over_the_bulk's_if_all_states_had_one_lifetime": 0.12}}, "density_of_states_at_the_chemical_potential_per_eV_and_atom_of_the_conductor": 0.89, "the_bulk's_density_of_states": 0.855, "work_function_eV": 4.22, "excess_energy_eV_per_atom": 0.435, "excess_energy_per_nominal_surface_J_m2": 2.35, "moments_in_the_atoms'_spheres_muB": {"least": -1.1, "most": 1.1, "sum": 0.0}}}, "agreement_on_the_conductance_per_area": {"[110]": {"range_across_methods_as_percent_of_their_mean": 6, "it_is": "below the bulk's in every method"}}, "inside_the_wire": {"about": "In r²SCAN. The shares of the conductance along [110] weigh each state by its projections on the atoms' spheres, which favour d orbitals.", "a_bond_joins_atoms_of_the_ideal_cut_within_A": 3.1, "percent_of_the_bulk's_bonds_lost": 15, "mean_change_in_a_bond's_length_percent": -0.8, "widest_distance_across_between_nuclei_A": 17.6, "percent_of_atoms_that_lost_a_bond": 48, "percent_of_the_conductance_on_those": 46}, "structure_in_r²SCAN": {"repeat_A": [[4.2186, 0.0, 0.0]], "currents'_directions": {"[110]": [1.0, 0.0, 0.0]}, "atoms_A": [["Ru", 0.0, 6.221, 11.83], ["Al", 2.109, 6.24, 13.324], ["Ru", 2.109, 8.329, 11.83], ["Al", 0.0, 8.31, 13.324], ["Ru", 0.0, 6.205, 14.804], ["Al", 2.109, 6.237, 10.34], ["Ru", 2.109, 8.345, 14.804], ["Al", 0.0, 8.313, 10.34], ["Ru", 2.109, 4.137, 11.839], ["Al", 0.0, 4.115, 13.327], ["Ru", 0.0, 10.413, 11.84], ["Al", 2.109, 10.435, 13.327], ["Ru", 2.109, 4.136, 14.809], ["Al", 0.0, 4.124, 10.375], ["Ru", 0.0, 6.219, 8.849], ["Al", 2.109, 6.245, 16.261], ["Ru", 2.109, 8.331, 8.849], ["Al", 0.0, 8.304, 16.26], ["Ru", 0.0, 10.414, 14.809], ["Al", 2.109, 10.426, 10.375], ["Ru", 2.109, 4.12, 8.889], ["Al", 0.0, 4.064, 16.295], ["Ru", 0.0, 10.43, 8.889], ["Al", 2.109, 10.486, 16.295], ["Ru", 0.0, 2.03, 11.878], ["Al", 2.109, 2.02, 13.332], ["Ru", 0.0, 6.165, 17.736], ["Al", 2.109, 6.189, 7.372], ["Ru", 2.109, 8.385, 17.736], ["Al", 0.0, 8.362, 7.372], ["Ru", 2.109, 12.52, 11.878], ["Al", 0.0, 12.53, 13.332], ["Ru", 0.0, 2.022, 14.814], ["Al", 2.109, 2.004, 10.405], ["Ru", 2.109, 12.528, 14.814], ["Al", 0.0, 12.546, 10.405], ["Ru", 2.109, 4.139, 17.788], ["Al", 0.0, 4.094, 7.412], ["Ru", 0.0, 10.411, 17.788], ["Al", 2.109, 10.456, 7.412], ["Ru", 0.0, 2.054, 8.948], ["Al", 2.109, 2.121, 16.222], ["Ru", 2.109, 12.496, 8.948], ["Al", 0.0, 12.429, 16.222], ["Ru", 0.0, 6.215, 5.832], ["Al", 2.109, 6.362, 19.118], ["Ru", 2.109, 8.335, 5.832], ["Al", 0.0, 8.188, 19.118], ["Ru", 2.109, -0.115, 11.914], ["Al", 0.0, -0.073, 13.34], ["Ru", 0.0, 1.817, 17.859], ["Al", 2.109, 1.971, 7.464], ["Ru", 2.109, 3.993, 5.886], ["Al", 0.0, 4.03, 19.171], ["Ru", 0.0, 10.558, 5.886], ["Al", 2.109, 10.52, 19.171], ["Ru", 2.109, 12.733, 17.859], ["Ru", 2.109, -0.085, 14.861], ["Al", 0.0, 12.579, 7.464], ["Al", 0.0, -0.06, 10.438], ["Ru", 0.0, 14.665, 11.914], ["Al", 2.109, 14.623, 13.34], ["Ru", 0.0, 14.634, 14.861], ["Al", 2.109, 14.61, 10.438], ["Ru", 2.109, -0.097, 8.961], ["Al", 0.0, -0.113, 16.192], ["Ru", 0.0, 6.026, 20.636], ["Al", 2.109, 6.13, 4.64], ["Ru", 2.109, 8.523, 20.636], ["Al", 0.0, 8.421, 4.64], ["Ru", 0.0, 14.647, 8.961], ["Ru", 0.0, 1.958, 6.029], ["Al", 2.109, 14.663, 16.192], ["Al", 2.109, 2.243, 19.386], ["Ru", 2.109, 12.592, 6.029], ["Al", 0.0, 12.307, 19.386], ["Ru", 2.109, 4.551, 20.688], ["Al", 0.0, 4.027, 4.634], ["Ru", 0.0, 9.999, 20.688], ["Al", 2.109, 10.524, 4.634], ["Ru", 2.109, 0.205, 17.738], ["Al", 0.0, 0.007, 7.592], ["Ru", 0.0, 14.345, 17.738], ["Al", 2.109, 14.544, 7.592]], "their_moments_muB": [0.03, 0.0, -0.03, 0.0, 0.03, 0.0, -0.03, 0.0, 0.04, 0.0, -0.04, 0.0, 0.03, 0.0, 0.02, 0.0, -0.02, 0.0, -0.03, 0.0, 0.05, 0.0, -0.05, 0.0, -0.01, 0.0, -0.07, 0.0, 0.07, 0.0, 0.01, 0.0, -0.1, 0.0, 0.1, 0.0, -0.05, 0.0, 0.05, 0.0, 0.09, 0.02, -0.09, -0.02, 0.0, 0.01, 0.0, -0.01, -0.24, 0.01, -0.66, -0.01, 0.05, 0.02, -0.05, -0.02, 0.66, -0.49, 0.01, 0.0, 0.24, -0.01, 0.49, 0.0, -0.03, 0.02, -0.76, 0.0, 0.76, 0.0, 0.03, 0.28, -0.02, 0.02, -0.28, -0.02, -0.78, 0.0, 0.78, 0.0, -1.56, 0.0, 1.56, 0.0]}, "notes_on_the_results": {"doubts": ["It has moments in r²SCAN, unlike the bulk in these runs. r²SCAN tends to overestimate a metal's moments, so they may be too large or spurious.", "The methods differ by over half on the largest moment, which is part of their spread."]}, "run_times": ["r²SCAN relaxation of a bulk crystal, in VASP (2 atoms): 20 s on 16 vCPUs (AMD EPYC).", "r²SCAN bands of a bulk crystal, in VASP (2 atoms): 431 s on 16 vCPUs (Intel Xeon).", "PBEsol relaxation of a bulk crystal, in VASP, 2 runs (2 atoms): 6 to 12 s each on 16 vCPUs (AMD EPYC, Intel Xeon).", "PBEsol bands of a bulk crystal, in VASP (2 atoms): 132 s on 16 vCPUs (Intel Xeon).", "RPBE relaxation of a bulk crystal, in VASP, 2 runs (2 atoms): 7 to 16 s each on 16 vCPUs (AMD EPYC).", "RPBE bands of a bulk crystal, in VASP (2 atoms): 176 s on 16 vCPUs (Intel Xeon).", "PBEsol relaxation of a wire, in VASP, 2 runs (84 atoms): 11,055 to 12,783 s each on 32 vCPUs (AMD EPYC).", "r²SCAN relaxation of a wire, in VASP, 2 runs (84 atoms): 6,607 to 12,872 s each on 32 vCPUs (AMD EPYC, Intel Xeon).", "r²SCAN single point of a wire, in VASP, 3 runs (84 atoms): 9,930 to 23,407 s each on 32 vCPUs (AMD EPYC, Intel Xeon).", "r²SCAN relaxation of a wire, in VASP, which ended unfinished, 2 runs (84 atoms): 21,225 to 21,613 s each on 32 vCPUs (AMD EPYC).", "r²SCAN bands of a wire, in VASP (84 atoms): 27,139 s on 32 vCPUs (Intel Xeon).", "r²SCAN single point of a bulk crystal, in VASP (2 atoms): 220 s on 16 vCPUs (AMD EPYC).", "PBEsol bands of a wire, in VASP (84 atoms): 17,315 s on 32 vCPUs (Intel Xeon).", "PBEsol single point of a wire, in VASP (84 atoms): 8,737 s on 32 vCPUs (Intel Xeon).", "PBEsol single point of a bulk crystal, in VASP (2 atoms): 64 s on 16 vCPUs (AMD EPYC).", "RPBE bands of a wire, in VASP (84 atoms): 36,534 s on 32 vCPUs (Intel Xeon).", "RPBE single point of a wire, in VASP (84 atoms): 12,993 s on 32 vCPUs (Intel Xeon).", "RPBE single point of a bulk crystal, in VASP (2 atoms): 84 s on 16 vCPUs (AMD EPYC)."]}